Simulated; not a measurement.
{"formula": "CaGd2O4", "space_group": "Fd-3m", "property": "effective masses", "method": {"name": "r²SCAN without spin–orbit coupling or phonons, as the bare bands' conductivity masses, averaged over each edge's carriers at 300 K", "program": "The DFT code and BoltzTraP2 26.3.1", "known_error": "We have no test on magnets, whose masses depend strongly on the functional."}, "notes": ["The distance to the next band is the least at one k-point, among the states within 0.1 eV of the edge.", "The masses are averaged over magnetic domains.", "Spin–orbit coupling on its heavy atoms can change the masses markedly.", "The moments are held in their order, which a real crystal may have lost at 300 K. Another order, even of nearly the same energy, can halve or double a heavy mass.", "The remaining notes are on the crystal's structure and ground state.", "The gap in r²SCAN is typically 20 to 30% too narrow, by our tests.", "r²SCAN can choose the wrong magnetic order, or give one to a crystal that really has none."], "structure": {"origin_choice": 2, "cell": {"a": 9.734}, "sites": [["Ca", "8a", 0.125, 0.125, 0.125], ["Gd", "16d", 0.5, 0.5, 0.5], ["O", "32e", 0.262, 0.262, 0.262]], "relaxed_in": "r²SCAN", "starting_structure": "a calculated one from the Materials Project"}, "values": {"electron_mass_mₑ": 0.81, "electron_density_of_states_mass_mₑ": 1.3, "effective_density_of_conduction_states_at_300_K_per_cm3": 3.7e+19, "conduction_bottom_at": "Γ", "distance_to_the_next_conduction_band_of_its_spin_eV": 0.0, "hole_mass_mₑ": 1.7, "hole_density_of_states_mass_mₑ": 2.9, "effective_density_of_valence_states_at_300_K_per_cm3": 1.2e+20, "valence_top_at": "X", "distance_to_the_next_valence_band_of_its_spin_eV": 0.15}, "ground_state": {"method": "r²SCAN", "program": "dft", "energy_above_hull_meV_per_atom": 78, "magnetic_order": "antiferromagnetic"}, "run_times": {"this_property": ["r²SCAN single point with band energies, 5 runs (14 atoms, 6×6×6 k-mesh, spin-polarised): from 16 s (bands at 46 k-points) to 34 s (bands at 274 k-points) on 16 vCPUs (AMD EPYC), summing to 2.2 min.", "BoltzTraP2, band interpolation and Boltzmann transport (14 atoms, 18 bands, 528 irreducible k-points): 9 s on 4 vCPUs (AMD EPYC).", "Together these used 36 vCPU-minutes."]}}